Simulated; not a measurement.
{"formula": "Ni2RhSb", "space_group": "P4/mmm", "property": "optical response and colour of a metal", "method": {"name": "r²SCAN", "program": "dft", "known_error": "In our tests on 21 metals, its reflectance near 633 nm missed the measured one by 4 percentage points in the median, but by 19 to 28 in copper, TiN and AuAl₂, and in an earlier test by 38 in VN."}, "notes": ["The spectrum is that of independent particles, without local fields or spin–orbit coupling. The free electrons' damping isn't calculated, but taken as 0.1 eV. The transitions between bands are smeared by 0.1 eV, and their lifetimes, which would smooth peaks and dips, are left out.", "A reflectance is a flat surface's at normal incidence, and the colour is that of its mirror reflection in daylight. They and ε are means over polarisations. The film is free-standing and has that mean ε, and the sunlight is AM1.5G. The sphere is far smaller than the wavelength, and a value for a range is a mean over photon energy.", "The lowest plasmon is taken as the first energy at which ε₁ rises through zero with an ε₂ under 2, or under 5 if that zero is sharp. The strongest peak of energy loss can lie far higher. Over 8 eV ε₁ often grazes zero, so the plasmon can be many eV wide, and another zero could have counted. Its energy hasn't been tested against measurement."], "values": {"unscreened_plasma_energy_of_free_electrons_eV": 2.94, "least_unscreened_plasma_energy_over_polarisations_eV": 2.43, "polarisation_of_plasmon_and_onset": "across c", "lowest_plasmon_eV": 16.49, "interband_onset_eV": null, "reflectance_percent": {"450 nm": 58, "550 nm": 65, "633 nm": 66, "650 nm": 66}, "permittivity_at_633_nm": {"ε1": -7.8, "ε2": 34}, "interband_ε2": {"0.5 eV": 30, "0.75 eV": 48, "1 eV": 54, "1.25 eV": 46, "1.5 eV": 44, "2 eV": 33, "3 eV": 12, "5 eV": 8.5}, "plasmonic_quality_−ε1/ε2_at_633_nm": 0.23, "colour_CIELAB": {"L*": 84, "a*": 0, "b*": 6, "C*": 6}, "sunlight_absorbed_by_an_opaque_piece_percent": 37, "daylight_through_a_10_nm_film_percent": 17, "width_of_hyperbolic_range_eV": 0.0, "absorption_of_a_small_sphere_in_water_um2_per_um3": {"400 to 700 nm": 14, "700 to 1350 nm": 2.8}, "mean_interband_ε2_from_800_to_2500_nm": 46}, "structure": {"cell": {"a": 3.792, "c": 3.75}, "sites": [["Ni", "2e", 0, 0.5, 0.5], ["Rh", "1a", 0, 0, 0], ["Sb", "1c", 0.5, 0.5, 0]], "relaxed_in": "r²SCAN", "starting_structure": "a calculated one from the Alexandria database"}, "ground_state": {"method": "r²SCAN", "program": "dft", "energy_above_hull_meV_per_atom": 91, "magnetic_order": "none"}, "notes_on_the_results": {"notes": ["The free electrons' plasma energy is 2.94 eV (3.2 across c and 2.4 along c). The plasmon is given for light polarised across c, where the crystal conducts best. That polarisation's ε₁ first rises through zero at 0.39 eV, but with an ε₂ of 51 that is too damped to count as a plasmon. The lowest zero that is sharp, or has little loss, is the plasmon at 16.49 eV.", "Up to 8 eV, the mean ε₂ of the transitions between bands has a local peak of 54 at 1.0 eV. For light polarised across c, the ε₂ of the transitions between bands is already over 1 at 0.3 eV, the lowest energy that is looked at, so no onset is given. A clear window, in which it stays under 1 just above the plasmon, is looked for only where the plasmon lies under 5 eV.", "The absorption of a small sphere of it in water has no strong, clear peak between 0.5 and 5 eV, but rises to 54 μm² per μm³ by 5 eV. The sphere's plasmon needs ε₁ near −3.5 and a small ε₂.", "From 3.79 eV to 4.46 eV, ε₁ is negative for one polarisation and positive for another, and that is the widest of several such stretches. But to count as hyperbolic it has to be larger in size than ε₂ in both, and no such range is 0.05 eV wide. Within that stretch it comes nearest at 4.20 eV, where ε is −1.5 + 7.7i across c and 1.4 + 7.6i along c."]}, "run_times": {"this_property": ["r²SCAN single point with independent-particle optics (4 atoms, 1,024 k-points, 69 bands, k·p interpolation between the k-points): 42 s on 4 vCPUs (AMD EPYC)."]}}